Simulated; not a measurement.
{"formula": "BiSb2As", "space_group": "R3m", "property": "relaxed structure and formation energy", "method": {"name": "r²SCAN+rVV10", "program": "our DFT code", "known_error": "On layered crystals in our tests, it missed measured formation enthalpies by 0.08 eV per atom and volumes by 1.9% on average. Its competing phases and elements may have used any of our builds. Put on one zero, their energies agreed within 0.13 meV per atom in nine of ten, but about one magnetic run in fifty ended in another state."}, "notes": ["A learned potential took the relaxation's first steps, and DFT finished it. No distortion of lower symmetry was looked for, except any that an order of spins or orbitals brings, so the crystal may be unstable against one.", "The values with spin–orbit coupling rest on a further run, with no atom moved. All the others leave it out. In our tests on six compounds, our DFT code and VASP differed by 0.01 eV per atom on average in the coupling's effect on the formation energy.", "The hull is built from a list of measured and predicted phases of these elements, in the same method. Most of those were relaxed by a learned potential and then loosely by DFT, which in a few left the potential's cell as it was.", "Without spin–orbit coupling, which lowers free atoms of Tl, Pb, Bi and Po, the cohesive energy is too high.", "The states at the Fermi level are averaged over about 0.1 eV.", "A label such as Sb1 counts that element's sites, in the structure's order.", "Our list of phases has no other structure of this formula, so none was compared."], "structure": {"cell": {"a": 4.134, "c": 24.979}, "sites": [["Bi", "3a", 0, 0, 0], ["Sb", "3a", 0, 0, 0.2111], ["Sb", "3a", 0, 0, 0.4015], ["As", "3a", 0, 0, 0.8227]], "relaxed_in": "r²SCAN+rVV10", "before_relaxation": {"source": "a calculated one from the Alexandria database", "space_group": "R3m", "cell": {"a": 4.201, "c": 24.878}, "sites": [["Bi", "3a", 0, 0, 0], ["Sb", "3a", 0, 0, 0.2123], ["Sb", "3a", 0, 0, 0.4027], ["As", "3a", 0, 0, 0.8235]]}}, "values": {"formation_energy_eV_per_atom": 0.053, "energy_above_hull_meV_per_atom": 76, "cohesive_energy_eV_per_atom": 2.75, "band_gap_eV": 0.0, "states_at_fermi_level_per_eV_per_atom": 0.17, "unenhanced_sommerfeld_coefficient_mJ_per_K2_per_mol_of_atoms": 0.39, "density_g_per_cm3": 7.11, "volume_Å3_per_atom": 30.8, "magnetic_order": "none", "formation_energy_with_spin_orbit_eV_per_atom": 0.065, "band_gap_with_spin_orbit_eV": 0.0, "states_at_fermi_level_with_spin_orbit_per_eV_per_atom": 0.18, "dimensions_of_bonding": 2, "is_polar": true, "nearest_neighbours_Å": {"Sb–As": 2.75, "Bi–Sb": 2.93}, "neighbours": {"Bi": "3 Sb at 2.93 Å [trigonal pyramid]", "Sb1": "3 As at 2.75 Å [SbAs₃ trigonal pyramid]", "Sb2": "3 Bi at 2.93 Å and 3 As at 3.24 Å", "As": "6 Sb (3 at 2.75 and 3 at 3.24 Å)"}, "lowest_mixture_of_other_formulas": [{"formula": "BiAs", "space_group": "R3m", "share_of_atoms": 0.5, "formation_energy_eV_per_atom": -0.046, "structure_is_by_analogy": true}, {"formula": "Sb", "share_of_atoms": 0.5}], "energy_above_that_mixture_meV_per_atom": 76}, "notes_on_the_results": {"notes": ["Through its 3 As, each Sb shares edges with 3 Sb, and corners with 9 Sb (Sb–As–Sb 79 to 167°). That count leaves out Bi.", "The strongest bonds, judged by their lengths, form layers, and the shortest contact between those is Bi–Sb at 3.88 Å.", "The formation energy is relative to rhombohedral Bi, rhombohedral Sb and grey As.", "No moments survive from a start with parallel spins.", "It has no gap, as the valence and conduction bands overlap, by at least 0.45 eV.", "With spin–orbit coupling it has no gap, as the valence and conduction bands overlap by at least 0.56 eV. Without it there is none, as they overlap by at least 0.45 eV. The two overlaps come from different k-points, so a change in them needn't all be the coupling's."]}, "run_times": {"relaxation_and_ground_state": ["The learned potential PET-MAD, first guess at the structure, which DFT may not use (4 atoms): 9 s on 4 vCPUs (AMD EPYC).", "Our DFT code, r²SCAN+rVV10 single point, 3 runs (4 atoms): from 8 s (100 k-points, spin-polarised) to 14 s (338 k-points, spin-polarised, light settings) on 4 vCPUs (AMD EPYC), summing to 31 s.", "Our DFT code, r²SCAN+rVV10 relaxation (4 atoms, 392 k-points, 8 steps): 23 s on 4 vCPUs (AMD EPYC).", "Our DFT code, r²SCAN+rVV10 relaxation (4 atoms, 2,048 k-points, 6 steps): 23 s on 16 vCPUs (AMD EPYC).", "Our DFT code, r²SCAN+rVV10 single point with band energies, 3 runs (4 atoms, 432 k-points): from 12 s (bands at 45 k-points) to 17 s (bands at 213 k-points) on 4 vCPUs (AMD EPYC), summing to 43 s.", "Our DFT code, r²SCAN+rVV10 single point with band energies (4 atoms, 432 k-points, bands at 612 k-points): 12 s on 16 vCPUs (AMD EPYC).", "Our DFT code, r²SCAN+rVV10 single point with density of states (4 atoms, 1,372 k-points): 12 s on 16 vCPUs (AMD EPYC).", "Our DFT code, r²SCAN+rVV10+SOC single point with density of states (4 atoms, 1,372 k-points): 26 s on 16 vCPUs (AMD EPYC).", "Our DFT code, r²SCAN+rVV10+SOC single point with band energies (4 atoms, 1,372 k-points, bands at 12 k-points): 21 s on 16 vCPUs (AMD EPYC).", "Together these used 32 vCPU-minutes."]}}